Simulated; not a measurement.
{"material": "Au₂Pb on InAlP₂(001)", "family": "metallic compounds on III–V and II–VI semiconductors", "design": {"semiconductor": "InAlP2", "face": "(001)", "contact": "Au2Pb"}, "name": "Au₂Pb on InAlP₂(001)", "semiconductor": "InAlP2", "semiconductor_face": "(001)", "contact": "Au2Pb", "contact_structure": "relaxed from COD 1510457", "contact_space_group": "Fd-3m", "spin": "none, so any magnetic order is left out", "terminating_element": null, "segregated_element": null, "method": "Periodic cells of alternating semiconductor and contact, each with two interfaces and its own orientation of the contact, which takes the strain. The learned potential PET-MAD chose each cell's endings and arrangement. Our DFT code then relaxed all but the semiconductor's middle in r²SCAN (with that build's own PAW datasets, at 480 eV). That build's own runs of the bulk crystals set its energies and levels against tables of the crystals' lattices, energies of formation and HSE06 band edges. Those tables and the comparison with measurements were made beforehand, with older builds of our DFT code. A barrier joins r²SCAN's Fermi level to the bulk's HSE06 band edges through the electrostatic potential in that middle, with spin–orbit coupling in the valence edge. It and the interface energy are means of the cell's two interfaces. The interface energy is against the bulk semiconductor and the strained contact, whose strain energy is the learned potential's, at the chemical potentials given, which are in the middle of any range that is left free, and against the pure element for any added atoms. That with no reservoir has each cell at the potentials that favour it least, of those that the two crystals allow with the difference between the two mixed elements held as given. A relaxation has settled once its forces are under 0.12 eV/Å and the next step promises under 0.03 eV, or once they are under 0.35 eV/Å and two steps have gained under 0.03 eV.", "check_against_measurements": {"summary": "This method failed its comparison with measurements on such contacts. Against 47 published barriers of cleanly laid contacts on III–V crystals, nearly all pure metals and two on an antimony-covered face, it was 0.30 eV off (root mean square), and 0.19 eV too low on average. The difference between two contacts on one crystal was 0.22 eV off, which is worse than the 0.17 eV of predicting none, though the difference between two semiconductors under one metal did beat that. These compounds, the ordered alloys and interface energies are unchecked. So these values are this method's, and aren't known to be a real contact's.", "properties": {}}, "notes": ["with one cell, the barrier is that of the arrangement found, and another search could give a different one", "every interface is clean and at 0 K; the search lets the outer 3 to 4 Å of each crystal mix, which for a reactive metal can take up most or all of the contact, as that may be only 11 Å thick", "the search is short and can miss the lowest arrangement, and the barriers have no image lowering or band bending", "the k-mesh is shifted to leave out the zone's centre, so states at a band's very edge aren't sampled; a negative barrier means that the Fermi level lies in the band, and its size is rough", "VASP supplied the band edges' small steps from the k-mesh to the true extrema, and the spin–orbit shift", "the two mixed elements' chemical potentials differ as the energies of formation of InP and AlP do, or as nearly as the contact allows", "InAlP₂ is an ordered crystal, which stands for the alloy with equal parts"], "caution": "Some of these results are doubtful; see the notes after them.", "electron_barrier_eV": 1.24, "hole_barrier_eV": 0.99, "hse06_band_gap_eV": 2.23, "interface_energy_J_per_m2": 0.5, "interface_energy_with_no_reservoir_J_per_m2": 0.74, "values_are": "means over the cells", "cells_without_a_result": 0, "barrier_standard_error_eV": 0.14, "barrier_standard_error_is": "from the 0.14 eV by which such a contact's cells usually scatter", "chemical_potentials_against_the_elements_eV": {"In": -0.36, "Al": -1.1, "P": -0.36, "Au": -0.04, "Pb": -0.09}, "cells": [{"contact_face": "(100)", "contact_strains_percent": [-0.2, -0.2], "area_angstrom2": 64.4, "formula": "Al16Au30In21P32Pb14", "electron_barrier_eV": 1.24, "hole_barrier_eV": 0.99, "interface_energy_J_per_m2": 0.5, "k_mesh": [4, 4, 1], "largest_force_eV_per_angstrom": 0.088, "relaxation_settled": true, "thickest_mixed_layer_angstrom": 1.2, "contact_atoms": 44, "contact_atoms_over_3.6_angstrom_from_the_semiconductors": 26, "structure_from_the_learned_potential": {"lattice_angstrom": [[8.024, -0.0, 0.0], [-0.0, 8.024, 0.0], [-2.676, 3.832, 40.354]], "species": ["Pb", "Pb", "Au", "Au", "Pb", "Pb", "Au", "Au", "Au", "Au", "Au", "In", "In", "In", "In", "P", "P", "P", "P", "Al", "Al", "Al", "Al", "P", "P", "P", "P", "In", "In", "In", "In", "P", "P", "P", "P", "Al", "Al", "Al", "Al", "P", "P", "P", "P", "In", "In", "In", "In", "P", "P", "P", "P", "Al", "Al", "Al", "Al", "P", "P", "P", "P", "In", "In", "In", "In", "P", "P", "P", "P", "Al", "Al", "Al", "Al", "P", "P", "P", "P", "In", "In", "In", "In", "Au", "Au", "Au", "Au", "In", "Au", "Pb", "Pb", "Au", "Au", "Pb", "Pb", "Au", "Au", "Au", "Au", "Pb", "Pb", "Au", "Au", "Au", "Au", "Pb", "Pb", "Au", "Au", "Au", "Au", "Pb", "Pb", "Au", "Au", "Au", "Au"], "cartesian_positions_angstrom": [[5.769, 6.853, -14.559], [1.66, 2.819, -14.391], [0.321, 0.139, -13.965], [3.395, 5.991, -13.122], [4.06, 1.25, -12.547], [8.009, 5.217, -12.463], [6.839, 2.37, -13.162], [2.481, 3.902, -11.619], [6.722, 0.106, -11.577], [5.274, 4.274, -11.682], [1.658, 7.881, -11.574], [1.952, 1.966, -9.859], [5.97, 6.225, -9.875], [6.032, 2.234, -9.959], [2.053, 5.925, -9.787], [4.025, 1.992, -8.335], [7.995, 5.983, -8.291], [-0.041, 2.033, -8.298], [4.042, 6.04, -8.239], [4.03, 3.982, -7.004], [-0.011, 8.015, -7.021], [4.018, 0.036, -6.976], [8.024, 4.015, -6.972], [6.027, 0.0, -5.692], [6.019, 4.006, -5.684], [1.994, 0.009, -5.706], [2.024, 4.011, -5.7], [6.018, 6.018, -4.14], [6.018, 2.006, -4.14], [2.006, 6.018, -4.14], [2.006, 2.006, -4.14], [0.0, 6.018, -2.588], [0.0, 2.006, -2.588], [4.012, 6.018, -2.588], [4.012, 2.006, -2.588], [0.0, 0.0, -1.294], [8.024, 4.012, -1.294], [4.012, 8.024, -1.294], [4.012, 4.012, -1.294], [6.018, 0.0, 0.0], [6.018, 4.012, 0.0], [2.006, 0.0, 0.0], [2.006, 4.012, 0.0], [6.018, 6.018, 1.552], [6.018, 2.006, 1.552], [2.006, 6.018, 1.552], [2.006, 2.006, 1.552], [0.0, 6.018, 3.104], [0.0, 2.006, 3.104], [4.012, 6.018, 3.104], [4.012, 2.006, 3.104], [0.0, 0.0, 4.398], [8.024, 4.012, 4.398], [4.012, 8.024, 4.398], [4.012, 4.012, 4.398], [6.019, -0.003, 5.685], [6.016, 4.004, 5.686], [2.005, -0.006, 5.701], [2.008, 4.001, 5.693], [6.011, 2.001, 7.244], [6.014, 6.013, 7.235], [1.994, 6.004, 7.256], [2.01, 2.005, 7.266], [4.016, 6.004, 8.793], [8.01, 2.01, 8.803], [4.024, 1.99, 8.824], [8.003, 5.993, 8.804], [8.006, 8.016, 10.073], [4.044, 4.012, 10.102], [4.022, 7.994, 10.114], [7.983, 4.0, 10.128], [1.978, 8.005, 11.367], [2.019, 4.011, 11.343], [6.037, 7.962, 11.395], [5.992, 4.0, 11.493], [2.001, 2.013, 12.901], [1.992, 5.991, 12.935], [5.953, 1.916, 13.017], [6.17, 6.025, 13.109], [3.986, 6.669, 14.659], [0.041, 2.572, 14.683], [0.148, 5.485, 14.889], [3.82, 1.715, 14.839], [2.85, 4.433, 15.748], [6.358, 8.107, 15.297], [1.313, 8.109, 15.885], [5.806, 2.955, 16.523], [4.235, 7.886, 17.2], [0.528, 3.883, 17.218], [2.849, 2.307, 18.241], [6.897, 6.424, 17.801], [2.06, 7.306, 18.871], [6.407, 3.463, 19.316], [4.033, 5.281, 18.318], [8.019, 1.294, 18.506], [5.283, 0.674, 19.968], [1.102, 4.719, 20.086], [8.082, 7.614, 20.852], [3.962, 3.702, 20.744], [5.921, 5.772, 20.804], [2.016, 1.555, 21.064], [7.26, 2.594, 22.122], [3.114, 6.796, 21.893], [6.166, 7.64, 23.004], [2.15, 3.641, 23.025], [8.12, 5.602, 22.974], [4.277, 1.728, 22.87], [1.141, 0.529, 24.058], [5.073, 4.741, 23.646], [4.094, 7.907, 25.035], [8.235, 3.757, 25.198], [2.253, 5.8, 24.961], [6.415, 1.593, 25.069]]}, "structure_relaxed_in_r2scan": {"lattice_angstrom": [[8.024, 0.0, 0.0], [0.0, 8.024, 0.0], [-2.733, 3.84, 40.372]], "species": ["Pb", "Pb", "Au", "Au", "Pb", "Pb", "Au", "Au", "Au", "Au", "Au", "In", "In", "In", "In", "P", "P", "P", "P", "Al", "Al", "Al", "Al", "P", "P", "P", "P", "In", "In", "In", "In", "P", "P", "P", "P", "Al", "Al", "Al", "Al", "P", "P", "P", "P", "In", "In", "In", "In", "P", "P", "P", "P", "Al", "Al", "Al", "Al", "P", "P", "P", "P", "In", "In", "In", "In", "P", "P", "P", "P", "Al", "Al", "Al", "Al", "P", "P", "P", "P", "In", "In", "In", "In", "Au", "Au", "Au", "Au", "In", "Au", "Pb", "Pb", "Au", "Au", "Pb", "Pb", "Au", "Au", "Au", "Au", "Pb", "Pb", "Au", "Au", "Au", "Au", "Pb", "Pb", "Au", "Au", "Au", "Au", "Pb", "Pb", "Au", "Au", "Au", "Au"], "cartesian_positions_angstrom": [[5.793, 6.833, -14.567], [1.612, 2.814, -14.407], [0.32, 0.109, -13.993], [3.362, 6.015, -13.157], [3.991, 1.162, -12.499], [7.992, 5.18, -12.406], [6.803, 2.377, -13.16], [2.499, 3.876, -11.659], [6.674, 0.067, -11.626], [5.263, 4.282, -11.693], [1.576, 7.893, -11.532], [1.967, 1.97, -9.841], [5.998, 6.206, -9.861], [6.039, 2.168, -9.989], [2.062, 5.865, -9.817], [4.046, 2.006, -8.338], [8.023, 5.993, -8.289], [-0.046, 2.051, -8.313], [4.041, 6.049, -8.259], [4.034, 4.0, -7.01], [-0.007, 8.025, -7.027], [4.024, 0.037, -6.981], [8.029, 4.024, -6.969], [6.03, 0.002, -5.691], [6.019, 4.01, -5.684], [1.998, 0.014, -5.709], [2.027, 4.011, -5.697], [6.018, 6.018, -4.14], [6.018, 2.006, -4.14], [2.006, 6.018, -4.14], [2.006, 2.006, -4.14], [0.0, 6.018, -2.588], [0.0, 2.006, -2.588], [4.012, 6.018, -2.588], [4.012, 2.006, -2.588], [0.0, 0.0, -1.294], [8.024, 4.012, -1.294], [4.012, 8.024, -1.294], [4.012, 4.012, -1.294], [6.018, 0.0, 0.0], [6.018, 4.012, 0.0], [2.006, 0.0, 0.0], [2.006, 4.012, 0.0], [6.018, 6.018, 1.552], [6.018, 2.006, 1.552], [2.006, 6.018, 1.552], [2.006, 2.006, 1.552], [0.0, 6.018, 3.104], [0.0, 2.006, 3.104], [4.012, 6.018, 3.104], [4.012, 2.006, 3.104], [0.0, 0.0, 4.398], [8.024, 4.012, 4.398], [4.012, 8.024, 4.398], [4.012, 4.012, 4.398], [6.019, 0.002, 5.698], [6.016, 4.007, 5.696], [2.005, -0.0, 5.706], [2.007, 4.008, 5.702], [6.017, 2.005, 7.252], [6.018, 6.015, 7.239], [1.999, 6.012, 7.255], [2.013, 2.007, 7.262], [4.017, 6.018, 8.792], [8.022, 2.018, 8.807], [4.021, 1.997, 8.818], [8.011, 6.005, 8.806], [8.004, 8.024, 10.082], [4.043, 4.02, 10.096], [4.029, 8.006, 10.12], [8.0, 4.012, 10.136], [1.984, 8.008, 11.376], [2.031, 4.038, 11.376], [6.037, 7.983, 11.418], [6.0, 4.02, 11.464], [2.014, 2.016, 12.891], [1.996, 6.019, 12.966], [5.962, 1.964, 12.998], [6.116, 6.013, 13.094], [3.989, 6.654, 14.699], [0.037, 2.626, 14.629], [0.115, 5.482, 14.876], [3.851, 1.662, 14.802], [2.891, 4.403, 15.783], [6.37, 8.053, 15.28], [1.281, 8.164, 15.796], [5.852, 2.822, 16.572], [4.214, 7.941, 17.219], [0.523, 3.883, 17.201], [2.843, 2.314, 18.291], [6.892, 6.398, 17.815], [2.019, 7.257, 18.844], [6.383, 3.413, 19.379], [4.056, 5.32, 18.327], [8.028, 1.274, 18.47], [5.306, 0.626, 19.978], [1.061, 4.66, 20.074], [8.092, 7.624, 20.833], [3.945, 3.687, 20.733], [5.95, 5.758, 20.825], [2.008, 1.562, 21.204], [7.284, 2.572, 22.159], [3.076, 6.761, 21.786], [6.226, 7.676, 23.004], [2.206, 3.702, 23.054], [8.119, 5.6, 22.958], [4.312, 1.738, 22.861], [1.189, 0.463, 24.136], [5.061, 4.789, 23.633], [4.134, 7.908, 25.01], [8.226, 3.814, 25.205], [2.233, 5.821, 24.976], [6.428, 1.612, 25.08]]}}], "notes_on_the_results": {"notes": ["the search could add or remove atoms at the chemical potentials given, as if from a reservoir, and the interface energy includes what that gained; had the two crystals been their only source, with pure elements left over or the alloy's proportions shifted, the same cells would give 0.74 J/m², or less if those elements reacted in turn", "along (001) this ordered alloy is a stack of pure planes, and the search tried only three of each face's four endings, so which parent compound's layer meets the contact, and a surplus of up to a plane, may come from that limit or from only a slight preference"]}, "run_times": ["structure search with the learned potential PET-MAD (113 atoms): 424 s on 16 vCPUs (Intel Xeon).", "r²SCAN relaxation of a contact's cell in our DFT code (113 atoms): 79 s on 16 vCPUs (AMD EPYC).", "r²SCAN single point of a contact's cell in our DFT code (113 atoms): 107 s on 16 vCPUs (AMD EPYC).", "r²SCAN single point of the bulk semiconductor in our DFT code (4 atoms): 7 s on 16 vCPUs (Intel Xeon).", "r²SCAN single points of the bulk references in our DFT code, 6 runs (1 to 6 atoms): 4 to 11 s each on 8 vCPUs (AMD EPYC, Intel Xeon).", "r²SCAN single points of the bulk references in our DFT code (1 atoms): 5 s on 16 vCPUs (AMD EPYC)."]}